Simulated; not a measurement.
{"formula": "AlSb", "space_group": "P4_2/mnm", "property": "lattice thermal conductivity", "of": {"temperature_K": 300}, "method": {"name": "the phonons' Boltzmann equation with three-phonon, four-phonon and isotope scattering, and wave-like tunnelling between branches, on forces from r²SCAN+rVV10", "program": "The DFT code, phono3py 4.13 and FourPhonon 1.3, with our own scripts for the force constants", "known_error": "In our test of r²SCAN near 300 K on 44 crystals that are bonded in three dimensions, it lay typically 13% above single crystals' measured values and 50% above polycrystals', and one in ten was off by a factor of 2."}, "notes": ["The conductivity is a mean over directions, for the perfect lattice as it is at 0 K, whether or not that survives to this temperature.", "The force constants were fitted to the forces in 90 randomly displaced supercells, with Born charges found by perturbation theory with r²SCAN.", "The strongest bonds set the cubic forces' share, which says little of a loosely held atom.", "The carriers' medians are weighted by the heat that each mode carries, and that of the free path needn't be the product of the other two. These medians follow whichever modes still carry the heat, so more scattering can raise them.", "Branches are counted from the lowest at each wavevector.", "The phonons' mesh has 1,377 wavevectors, and a listed mode's share of the heat is that of all its equivalent wavevectors together. The modes nearest Γ also stand for the longer waves that the mesh misses, so their shares, and those of the lowest frequencies, depend on the mesh.", "The grains' walls are taken to scatter every phonon. The values by axis within one grain include tunnelling.", "Wavevectors q are in the reciprocal axes of the conventional cell.", "The values leave out spin–orbit coupling.", "The remaining notes are on the crystal's structure and ground state.", "Without spin–orbit coupling, a narrow gap in r²SCAN+rVV10 of a compound of Sb, Te, Hg or Tl can be too wide as well as too narrow.", "With spin–orbit coupling a gap in r²SCAN+rVV10 is usually too narrow, so it needn't be nearer the real one than the gap without."], "caution": "Some of these results are doubtful; see the notes after them.", "structure": {"cell": {"a": 7.489, "c": 4.374}, "sites": [["Al", "4f", 0.1721, 0.1721, 0], ["Sb", "4g", 0.1864, 0.8136, 0]], "relaxed_in": "r²SCAN+rVV10", "starting_structure": "a calculated one from the Alexandria database"}, "values": {"conductivity_W_per_m_K": 17, "conductivity_by_axis_W_per_m_K": {"a": 15, "b": 15, "c": 22}, "isotopically_pure_conductivity_W_per_m_K": 17, "conductivity_in_100_nm_grains_W_per_m_K": 8.2, "conductivity_by_axis_within_one_100_nm_grain_W_per_m_K": {"a": 7.2, "b": 7.2, "c": 10}, "frequency_below_which_heat_is_carried_in_100_nm_grains_cm-1": {"50%": 64, "90%": 113}, "percent_of_heat_by_the_lowest_three_branches_in_100_nm_grains": 38, "lattice_thermal_diffusivity_mm2_per_s": 14, "isochoric_heat_capacity_MJ_per_m3_K": 1.23, "heat_carriers": {"median_free_path_nm": 100, "median_speed_km_per_s": 2.1, "median_lifetime_ps": 39, "percent_of_heat_capacity_that_carries_half_the_heat": 3.7}, "frequency_below_which_heat_is_carried_cm-1": {"50%": 50, "90%": 94}, "percent_of_heat_by_frequency_cm-1": {"0 to 20": 10, "20 to 40": 26, "40 to 60": 27, "60 to 80": 20, "80 to 100": 10, "100 to 120": 4, "over 120": 4}, "percent_of_heat_by_branch": {"1": 17, "2": 22, "3": 9, "4": 20, "5": 6, "6": 7, "7 to 24": 19}, "modes_that_carry_the_most_heat": [{"branch": 4, "at": "q = (0, 0, 1/17)", "equivalent_wavevectors": 2, "frequency_cm-1": 23, "speed_km_per_s": 5.0, "lifetime_ps": 330, "percent_of_heat": 2.4}, {"branch": 2, "at": "q = (1/9, 0, 0)", "equivalent_wavevectors": 4, "frequency_cm-1": 12, "speed_km_per_s": 2.4, "lifetime_ps": 670, "percent_of_heat": 2.1}, {"branch": 4, "at": "q = (1/9, 0, 1/17)", "equivalent_wavevectors": 8, "frequency_cm-1": 31, "speed_km_per_s": 4.4, "lifetime_ps": 80, "percent_of_heat": 1.9}, {"branch": 2, "at": "q = (1/9, 1/9, 1/17)", "equivalent_wavevectors": 8, "frequency_cm-1": 20, "speed_km_per_s": 2.4, "lifetime_ps": 300, "percent_of_heat": 1.5}, {"branch": 2, "at": "q = (0, 0, 1/17)", "equivalent_wavevectors": 2, "frequency_cm-1": 11, "speed_km_per_s": 2.5, "lifetime_ps": 850, "percent_of_heat": 1.2}, {"branch": 1, "at": "q = (0, 0, 1/17)", "equivalent_wavevectors": 2, "frequency_cm-1": 11, "speed_km_per_s": 2.5, "lifetime_ps": 850, "percent_of_heat": 1.2}, {"branch": 1, "at": "q = (1/9, 0, 1/17)", "equivalent_wavevectors": 8, "frequency_cm-1": 15, "speed_km_per_s": 2.3, "lifetime_ps": 250, "percent_of_heat": 1.2}, {"branch": 4, "at": "q = (1/9, 1/9, 1/17)", "equivalent_wavevectors": 8, "frequency_cm-1": 37, "speed_km_per_s": 4.3, "lifetime_ps": 47, "percent_of_heat": 1.1}], "heat_capacity_weighted_anharmonic_linewidth_percent_of_frequency": 0.51, "cubic_forces_at_classical_thermal_displacements_percent_of_harmonic": 18, "four_phonon_percent_of_heat_carrying_phonons_scattering": 12, "tunnelling_percent_of_conductivity": 0}, "measured": ["Measured on AlSb (F-43m): thermal conductivity 60 W/(m K) (298 K, undoped).", "Measured on AlSb (zincblende, F-43m): thermal conductivity 0.56 W/(cm K) (300 K).", "Measured on AlSb (F-43m): thermal conductivity 0.57 W/(cm K) (300 K, lattice part).", "Measured on AlSb (F-43m): thermal conductivity 0.56 W/(cm K).", "Measured on AlSb (cubic, F-43m): thermal conductivity 0.57 W/(cm K) (300 K).", "Measured on AlSb (F-43m): thermal conductivity 0.6 W/(cm K) (298 K, lattice part).", "Measured on AlSb (sphalerite, F-43m): thermal conductivity 60 W/(m K) (300 K)."], "ground_state": {"method": "r²SCAN+rVV10", "program": "dft", "energy_above_hull_meV_per_atom": 84, "magnetic_order": "none"}, "notes_on_the_results": {"notes": ["The conductivity would be 17% higher without four-phonon scattering, and 9% lower in the relaxation-time approximation.", "Our own correction for the longest sound waves, which phono3py's mesh samples poorly, gives 7% of the conductivity.", "By the fitted force constants, the lowest optical mode at Γ is 6 cm⁻¹, moving the atoms mostly perpendicular to c, with 85% of its kinetic energy on Sb and 15% on Al; and the lowest mode of the waves that double the cell, at X, is 40 cm⁻¹, moving the atoms mostly along c, with 83% of its kinetic energy on Sb and 17% on Al. Under 40 cm⁻¹ the fit can be off by tens of cm⁻¹, and can hide a weak instability. A mode can be low because its atoms are heavy, so these shares needn't show which atom is held most loosely.", "In its harmonic spectrum, by frozen waves, a mode at Γ or on the zone's boundary is too soft, beside the calculation's noise, to be sure of its frequency or that it's real.", "The remaining notes are on the crystal's structure and ground state.", "The crystal lies 84 meV per atom above another structure of this formula, a measured one (COD 9008832) in space group F-43m."]}, "run_times": {"this_property": ["Drawing of randomly displaced supercells: 1 s on 4 vCPUs (AMD EPYC).", "r²SCAN+rVV10 single point, 82 runs: from 5 s (24 atoms, 12 k-points) to 15 s (40 atoms, 12 k-points) on 16 vCPUs, summing to 12 min.", "r²SCAN+rVV10 single point, 12 runs (24 atoms): from 14 s (8 k-points) to 17 s (2×2×2 k-mesh) on 4 vCPUs (AMD EPYC), summing to 3.1 min.", "r²SCAN DFPT permittivity and Born charges with their ground state (8 atoms, 90 k-points, 360-point k-mesh for the density and further k-points of its own for the field's response): 41 s on 16 vCPUs (AMD EPYC).", "phono3py and FourPhonon, phonon Boltzmann transport with three-phonon scattering and randomly sampled four-phonon processes, after a fit of force constants to given forces (8 atoms, 1,377 three-phonon q-points): 2.5 min on 16 vCPUs (AMD EPYC).", "Together these used 4.2 vCPU-hours."]}}